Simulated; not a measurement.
{"series": "The residual resistivity of amorphous W–Si–N with W:Si about 3:2", "what_changes": "the share of N", "about": "These values are gathered from the members' own records, and the series may have further members that aren't given here. A pair of members is compared in the methods that have both. The methods disagree on it if two put it in opposite orders, each by more than any stated margin, and it's otherwise too close to tell if one is within that margin. Signs are counted likewise. A percentage is null where the mean size is within the margin. Agreement between methods doesn't show that they're right.", "quantities": [{"quantity": "the residual resistivity, in µΩ·cm", "methods_and_checks": ["The Kubo–Greenwood formula on plane-wave DFT in VASP, with our own extrapolation from an added scattering rate η to none, in three glasses of about 140 atoms that a learned potential quenched, with their atoms at rest after relaxations by a learned potential and then PBEsol. The cells' scatter leaves a value unsure by several per cent or more, in all the methods alike, so close members' order is unsure. We haven't tested the size of the glass's cell, or the speed of its quench. This method missed its lab check on glasses. r²SCAN (or PBEsol, for one with moments) was off by a factor of 1.5 on average, where our limit for passing is 1.35, against the measured resistivities of 14 amorphous alloys of transition metals with Si, Al or N. It was too low for 12 of them, and sevenfold too low for the richest in Si. It also put two of Ti with Si in the wrong order, among three pairs that differ only in composition. All were of two elements, only one had N, and none had Cu, Ru, Rh, Ir, B, C, O or two transition metals."], "members": [{"member": "10.0 at.% N", "note": "Its Si atoms have on average 0.1 N within 2.2 Å. So fast a quench keeps much of the melt's chemical order, and a real film may have more such bonds, and another resistivity.", "r²SCAN": 205.0, "PBEsol": 194.0, "LDA": 192.0}, {"member": "25.0 at.% N", "note": "Its elements have begun to part, on the scale of the whole cell, so the value may depend on the cell's size. Its Si atoms have on average 0.7 N within 2.2 Å. So fast a quench keeps much of the melt's chemical order, and a real film may have more such bonds, and another resistivity.", "r²SCAN": 267.0, "PBEsol": 251.0, "LDA": 249.0}, {"member": "40.0 at.% N", "note": "Above about 300 µΩ·cm, localisation and the functionals' too small gaps matter, so the true value may be far higher. In our lab check, glasses with 65% of Si or more came out too low, by up to sevenfold. Its Si atoms have on average 1.9 N within 2.2 Å. So fast a quench keeps much of the melt's chemical order, and a real film may have more such bonds, and another resistivity.", "r²SCAN": 461.0, "PBEsol": 409.0, "LDA": 405.0}], "agreement": {"margin": 10.0, "all methods": {"on_each_member's_sign": {"agree": 3, "disagree": 0}, "on_each_pair's_order": {"agree": 3, "disagree": 0}}, "PBEsol against r²SCAN": {"on_each_member's_sign": {"agree": 3, "disagree": 0}, "on_each_pair's_order": {"agree": 3, "disagree": 0}, "mean_difference": -26.3, "mean_absolute_difference_as_percent_of_the_mean_size": 8.5, "mean_absolute_difference_in_changes_between_members_as_percent_of_their_mean_size": 16.0}, "LDA against r²SCAN": {"on_each_member's_sign": {"agree": 3, "disagree": 0}, "on_each_pair's_order": {"agree": 3, "disagree": 0}, "mean_difference": -29.0, "mean_absolute_difference_as_percent_of_the_mean_size": 9.3, "mean_absolute_difference_in_changes_between_members_as_percent_of_their_mean_size": 16.8}}}]}